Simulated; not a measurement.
{"material": "amorphous P₁₅Si₅Te₅₀S₃₀", "nominal_atomic_percent": {"P": 15.0, "S": 30.0, "Si": 5.0, "Te": 50.0}, "how_its_cells_were_made": "A learned potential (a NEP) cooled 6 melts of about 100 atoms (starting temperature 1200 K) at 0.7 K/ps, under 0.3 GPa, and another, PET-MAD, annealed them. VASP, in r²SCAN+rVV10 without spin, then relaxed each glass's atoms and volume at 0 K. The melts were cooled under a load, which was chosen to bring six trial glasses near their measured densities. So fast a quench leaves more disorder than a real glass has, and the composition may really crystallise or unmix.", "caution": "Some of these results are doubtful; see the notes after them.", "cell": "Number 2 of 6. One cell's values scatter about the glass's.", "atoms_in_the_cell": {"P": 16, "S": 31, "Si": 5, "Te": 52}, "structure": {"method": "A learned potential's quench, last relaxed in r²SCAN+rVV10 by our DFT code.", "cubic_cell_side_angstrom": 14.735, "positions_angstrom": {"P": [[12.46, 13.47, 3.28], [5.71, 12.08, 9.95], [7.38, 6.7, 8.71], [12.62, 0.68, 2.13], [5.41, 3.07, 1.46], [12.82, 8.81, 4.62], [12.59, 14.56, 0.06], [9.21, 0.97, 12.52], [4.54, 8.48, 9.55], [1.92, 1.56, 1.64], [4.18, 1.12, 1.84], [4.38, 10.83, 7.33], [9.6, 6.79, 9.41], [9.79, 14.4, 1.5], [7.26, 11.78, 5.67], [13.5, 0.17, 8.5]], "S": [[9.68, 0.22, 8.44], [7.43, 6.91, 6.78], [3.78, 7.49, 7.94], [8.3, 13.56, 6.05], [10.2, 4.91, 10.25], [6.58, 2.41, 14.51], [9.75, 11.85, 9.39], [3.91, 12.27, 8.81], [10.75, 14.36, 11.85], [8.08, 10.83, 4.13], [6.84, 13.81, 9.46], [10.76, 6.6, 7.62], [10.3, 1.93, 13.9], [7.45, 10.95, 7.53], [13.71, 1.73, 9.99], [11.89, 7.81, 3.16], [4.79, 14.43, 0.36], [10.65, 1.38, 2.45], [6.66, 8.47, 9.69], [10.02, 8.39, 10.41], [6.58, 5.03, 9.5], [12.75, 13.3, 9.61], [4.0, 4.33, 0.56], [12.01, 3.29, 7.44], [4.59, 0.47, 3.65], [13.67, 5.17, 9.46], [10.49, 12.83, 2.87], [1.82, 2.85, 3.17], [8.18, 2.02, 11.25], [7.93, 14.14, 13.41], [7.76, 14.57, 2.15]], "Si": [[6.85, 0.34, 0.24], [13.89, 3.27, 8.49], [10.64, 13.73, 9.81], [11.65, 4.99, 8.69], [8.41, 13.02, 8.16]], "Te": [[0.21, 5.8, 4.35], [0.15, 11.9, 6.5], [1.17, 2.97, 7.0], [6.67, 5.72, 12.2], [5.13, 1.69, 8.58], [0.71, 11.15, 11.29], [12.96, 9.83, 8.12], [2.13, 9.69, 7.16], [8.9, 4.66, 14.35], [13.44, 7.41, 12.05], [1.99, 1.24, 10.88], [2.33, 2.9, 14.19], [4.95, 4.23, 5.45], [4.6, 10.24, 13.05], [1.84, 10.14, 13.65], [5.78, 9.67, 1.39], [12.71, 4.21, 4.0], [11.17, 10.65, 13.23], [14.23, 1.56, 4.71], [14.67, 10.31, 3.45], [2.53, 4.75, 10.92], [4.7, 12.91, 12.11], [13.95, 7.48, 6.5], [0.36, 6.15, 1.26], [0.57, 8.58, 10.2], [4.13, 6.93, 11.73], [1.15, 14.07, 12.98], [4.75, 1.39, 11.28], [8.92, 4.94, 3.3], [8.32, 10.52, 0.81], [12.18, 14.62, 5.56], [9.04, 7.62, 3.67], [1.64, 13.82, 4.9], [6.97, 6.69, 0.23], [12.75, 4.23, 1.17], [14.22, 12.72, 0.51], [4.77, 12.19, 5.26], [14.03, 1.39, 13.46], [2.2, 8.77, 3.9], [1.1, 13.89, 8.4], [4.65, 6.12, 3.41], [11.0, 6.43, 14.73], [3.59, 4.12, 8.39], [1.83, 12.7, 2.39], [13.27, 9.17, 14.19], [6.21, 8.43, 4.06], [11.26, 10.23, 5.95], [9.06, 3.58, 5.72], [0.49, 5.38, 13.29], [9.02, 8.6, 13.65], [6.78, 2.25, 4.96], [2.75, 7.92, 1.26]]}}, "density": {"method": "The volume that VASP's r²SCAN+rVV10 gave after the learned potential's quench.", "known_error": "It was about 4% under the measured density in 32 chalcogenide glasses and films.", "g_per_cm3": 4.29}, "thermal_conductivity": {"method": "Calculated by the harmonic theory of Allen and Feldman, in r²SCAN+rVV10 without spin, by our plane-wave PAW DFT code. That relaxed the cell's atoms again at its volume, to 0.003 eV/Å, and found its force constants by perturbation theory, at 300 eV and Γ. They were interpolated to 4×4×4 wavevectors, with the long-ranged forces of the Born charges. A mode's diffusivity sums its couplings to the others by the heat flux, and we gave that sum's delta function a Gaussian's standard deviation of 0.39 meV, which is four spacings of the lower half of the modes. The modes have Bose–Einstein statistics, and the structure is frozen at every temperature. Anharmonicity, the long free paths of sound waves, any electrons' heat and a film's interfaces are left out.", "known_error": "It usually reads low, and it failed its check on changes. For about 35 chalcogenide glasses and films at room temperature, it gave a median of about 0.75 of the measured value, and 0.6 to 1.15 for eight in ten. Most bulk selenides read about 0.7, as did Ge₂Sb₂Te₅, the best-measured film, while one laboratory's films and two Te-rich glasses mostly read high. It followed the changes among bulk Ge–Ga–Se glasses, but among like tellurides it did worse than assuming none. Other temperatures are unchecked, and many such glasses soften or crystallise below 600 K.", "at_300_k_w_per_m_k": 0.143, "along_x_y_and_z_at_300_k_w_per_m_k": [0.159, 0.128, 0.144], "by_temperature_w_per_m_k": {"100 K": 0.131, "150 K": 0.138, "200 K": 0.141, "250 K": 0.143, "300 K": 0.143, "400 K": 0.144, "500 K": 0.145, "600 K": 0.145}}, "dielectric_response": {"method": "Perturbation theory in r²SCAN+rVV10 by our DFT code, on one shifted k-point, with the ions' part from the harmonic modes at Γ. One soft mode can dominate that part in a cell.", "known_error": "These weren't checked against measurements, and defect levels in a quenched cell's gap can inflate them. In 99 chalcogenide cells the electronic constant was a median 6% above that of a method in VASP, and the static one 9%. In this cell, the program warned that the k-points may be too few for this response.", "electronic_dielectric_constant": 14.3, "static_dielectric_constant": 40.8, "mean_born_charges_e": {"P": 1.69, "S": -1.79, "Si": 3.03, "Te": 0.26}}, "notes_on_the_results": {"caution": ["Some or all of this glass's cells have partly unmixed, into domains about as wide as a cell. So the values can depend on the cell's size, and needn't be a uniform glass's. "]}, "run_times": ["r²SCAN+rVV10 relaxation, perturbation theory with a field and Allen–Feldman sums in our DFT code (104 atoms): 831 s on 16 vCPUs (AMD EPYC)."]}